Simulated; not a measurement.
{"formula": "Dy3TaO7", "space_group": "C222_1", "property": "orbital make-up of the electronic states", "method": {"name": "r²SCAN, with Löwdin's projections of the states", "program": "our DFT code", "known_error": "In our tests on 61 crystals, our DFT code and VASP agreed within 0.05 eV on a centre and 1 point on a share nine times in ten, but another choice of orbitals often changes a share by 10 to 60% of itself, and typically moves a centre by 0.1 eV, or by 0.3 for an early metal's d and 0.7 for a metal's p."}, "notes": ["Our DFT code projects the states on free atoms' orbitals, made orthogonal by Löwdin's method, and our own script averages over energy, so counts and shares are approximate.", "A shell's centre is the mean energy of the middle 80% of its filled states, over all its element's atoms, and its marks are the means around their 10% and 90% points. Its count includes its share of the bonds, so a formally empty shell has one too.", "What a shell has below the lowest energy that is counted, as in the 2s bands of N, O and F, is left out, so its count can be short.", "Energies are from the valence-band top, and states are counted down to −12 eV. A shell may have gaps between its marks, so its centre is a mean and needn't be a level. Weight in a distant band can pull a mark far out, and the centre too.", "The shares of the highest filled and the lowest empty state are means over any states that are degenerate with them. Those within 0.3 eV can differ, since a flatter band nearby can outweigh that state.", "The rest of the states lies in shells that aren't named, such as most elements' outer s, or in no orbital, as between the atoms. Most metals' empty p shells aren't projected on, so their neighbours' counts and shares take in part of that weight.", "The d shell of Dy is wide enough to take in part of the neighbours' states, so its weight in the filled states can be too high.", "These states are calculated without spin–orbit coupling, which would split Ta 5d.", "The remaining notes are on the crystal's structure and ground state.", "Dy is calculated as trivalent, with its 4f electrons held in the core, so their moment and levels are left out. Its PAW file is pslibrary's, regenerated with an added f projector that was set by agreement with VASP.", "The gap in r²SCAN is usually too narrow, but the 4f levels that are left out, above all Pr's and Tb's, can really lie inside a wide gap, and make the real one narrower still.", "The ground state's values with spin–orbit coupling are our DFT code's without it, plus the changes that VASP finds in r²SCAN, since our DFT code can't add it with our PAW files that hold 4f electrons in the core."], "structure": {"cell": {"a": 7.511, "b": 10.474, "c": 7.414}, "sites": [["Dy", "4a", 0.0349, 0, 0], ["Dy", "8c", 0.2322, 0.2681, 0.7589], ["Ta", "4a", 0.5019, 0, 0], ["O", "4b", 0, 0.1292, 0.25], ["O", "4b", 0, 0.5685, 0.25], ["O", "4b", 0, 0.861, 0.25], ["O", "8c", 0.1791, 0.3714, 0.0441], ["O", "8c", 0.2054, 0.3773, 0.4759]], "relaxed_in": "r²SCAN", "starting_structure": "a calculated one from the Materials Project"}, "values": {"filled_shells": {"Dy 5d": {"electrons_per_atom": 1.2, "centre_eV": -2.55, "lower_mark_eV": -4.3, "upper_mark_eV": -1.1}, "Ta 5d": {"electrons_per_atom": 2.3, "centre_eV": -4.08, "lower_mark_eV": -5.3, "upper_mark_eV": -2.2}, "O 2p": {"electrons_per_atom": 4.9, "centre_eV": -2.16, "lower_mark_eV": -4.3, "upper_mark_eV": -0.6}}, "shares_within_0.3_eV_of_the_valence_band_top_percent": {"O 2p": 94, "Dy 5d": 3, "the rest": 3}, "shares_within_0.3_eV_of_the_conduction_band_bottom_percent": {"Ta 5d": 76, "O 2p": 14, "Dy 5d": 7, "the rest": 3}, "shares_of_the_highest_filled_state_percent": {"O 2p": 96, "Dy 5d": 1, "the rest": 2}, "shares_of_the_lowest_empty_state_percent": {"Ta 5d": 80, "O 2p": 11, "Dy 5d": 8, "the rest": 1}}, "ground_state": {"method": "r²SCAN", "program": "our DFT code", "energy_above_hull_meV_per_atom": 0, "magnetic_order_without_4f_moments": "none"}, "run_times": {"this_property": ["Our DFT code, r²SCAN single point with density of states (22 atoms, 4×4×4 k-mesh, 648-point k-mesh for the density of states): 63 s on 16 vCPUs (AMD EPYC)."]}}